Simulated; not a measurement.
{"formula": "Ba14Cu2In4N7", "space_group": "P2/m", "property": "surface energy and work function", "of": {"face": "(0 1 0)", "terminations": ["3 Ba (out of Ba7CuN2), with 2 In at 0.30 Å beneath it as cut", "Ba4CuN2 (out of Ba7CuN2), with Ba9CuN6 at 1.99 Å, Ba7CuN2 at 4.02 Å, 2 In at 4.42 Å, Ba5CuIn4N4 at 6.02 Å, 2 In at 7.62 Å and Ba7CuN2 at 8.02 Å beneath it as cut"]}, "method": {"name": "r²SCAN+rVV10 on a slab", "program": "dft"}, "notes": ["The cut shares one plane's atoms unevenly between the two sides, and a face that ends in a whole plane can have very different values.", "The slab's two sides differ, so its energy and stress are their means, and any pair of numbers is in the order of the terminations.", "The slab is bare and stoichiometric. A learned potential (PET-OMat) chose its cut and starting positions, from which r²SCAN+rVV10 relaxed it, with its middle held.", "The remaining notes are on the crystal's structure and ground state.", "r²SCAN+rVV10 can give a metal moments that are too large, or that the real one lacks, and can choose the wrong order."], "caution": "Some of these results are doubtful; see the notes after them.", "values": {"mean_surface_energy_J_per_m2": null, "work_function_eV": null}, "structure": {"cell": {"a": 9.206, "b": 8.061, "c": 21.632, "beta": 102.27}, "sites": [["Ba", "1a", 0, 0, 0], ["Ba", "1b", 0, 0.5, 0], ["Ba", "2k", 0, 0.2494, 0.5], ["Ba", "2m", 0.1146, 0, 0.1981], ["Ba", "2m", 0.2463, 0, 0.4116], ["Ba", "2m", 0.3353, 0, 0.5922], ["Ba", "2m", 0.414, 0, 0.7882], ["Ba", "2n", 0.2494, 0.5, 0.4169], ["Ba", "2n", 0.3293, 0.5, 0.591], ["Ba", "4o", 0.0766, 0.2573, 0.6899], ["Ba", "4o", 0.2491, 0.2498, 0.8915], ["Ba", "4o", 0.3395, 0.2667, 0.0865], ["Cu", "1d", 0.5, 0, 0], ["Cu", "1e", 0.5, 0.5, 0], ["Cu", "2l", 0.5, 0.2423, 0.5], ["In", "2n", 0.1436, 0.5, 0.1967], ["In", "2n", 0.4337, 0.5, 0.7794], ["In", "4o", 0.3708, 0.3014, 0.2835], ["N", "2m", 0.0573, 0, 0.6171], ["N", "2m", 0.1482, 0, 0.8051], ["N", "2m", 0.4807, 0, 0.9128], ["N", "2n", 0.047, 0.5, 0.6021], ["N", "2n", 0.2947, 0.5, 0.9945], ["N", "4o", 0.3008, 0.2407, 0.5025]], "relaxed_in": "r²SCAN+rVV10", "starting_structure": "a measured one from the Crystallography Open Database", "slab": {"atoms": 108, "thickness_A": 16.1, "surface_cell": {"a": 9.21, "b": 21.63, "gamma": 102.3}}}, "ground_state": {"method": "r²SCAN+rVV10", "program": "dft", "energy_above_hull_meV_per_atom": 51, "magnetic_order": "antiferromagnetic"}, "notes_on_the_results": {"notes": ["More than 3.5 Å below the face, neighbouring atoms move 0.6 Å against each other as the slab relaxes, so it may no longer be a piece of this crystal. So its figures are unreliable, and none is given as a value.", "The cut breaks 7.2 Ba–Ba (3.72 to 4.13 Å), 6.7 Ba–N (2.59 to 3.20 Å) and 3.1 Ba–In (3.61 to 3.82 Å) bonds per nm², for the two new faces together.", "The remaining notes are on the crystal's structure and ground state.", "The ground state's bands, in r²SCAN+rVV10, touch or overlap only slightly, and that functional can close a real gap."], "on_the_method": {"known_error": "None applies, since it gives no value."}}, "run_times": {"this_property": ["The learned potential PET-OMat, first guess at the structure, which DFT may not use (108 atoms): 16 s on 4 vCPUs (AMD EPYC).", "The learned potential PET-OMat, screening and relaxations of candidate slabs, 6 runs: from 7 s (at most 96 atoms) to 5.1 min (at most 142 atoms, 3 faces) on 16 vCPUs (AMD EPYC), summing to 11 min.", "r²SCAN+rVV10 relaxation in a fixed cell, 7 runs (108 atoms, spin-polarised, cell with vacuum): from 12 min (12 k-points, 6 steps) to 79 min (8 k-points, 26 steps) on 32 vCPUs (AMD EPYC), summing to 3.7 h.", "r²SCAN+rVV10 single point, 7 runs (108 atoms, spin-polarised): from 8.3 min (96 k-points) to 48 min (24 k-points, cell with vacuum) on 32 vCPUs, summing to 3.4 h.", "r²SCAN+rVV10 single point (108 atoms, 18 k-points, spin-polarised, cell with vacuum): 22 min on 16 vCPUs (AMD EPYC).", "Together these used 235 vCPU-hours.", "These runs were for 5 cuts of its faces together."]}}